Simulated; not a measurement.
{"formula": "Cu3Sn", "space_group": "Cmcm", "property": "surface energy and work function", "of": {"face": "(1 3 0)", "terminations": ["half a plane of Sn, with Cu at 0.38 Å beneath it as cut", "Cu, with half a plane of Sn at 0.30 Å and 2 Cu at 0.57 Å beneath it as cut"]}, "method": {"name": "r²SCAN on a slab", "program": "dft", "known_error": "In our r²SCAN tests, work functions were 0.2 eV too low on average and up to 0.7 (37 faces of 16 crystals), and five elements' mean surface energies within 21% of measurement; compounds' are untested."}, "notes": ["The surface stress is rough: in our test on one face of a metal, it went from 0.8 to 1.9 N/m with the mesh and the thickness.", "The cut isn't flat, but goes round some atoms.", "The cut breaks 29.1 Cu–Sn (2.70 to 2.78 Å) and 24.6 Cu–Cu (2.57 to 2.99 Å) bonds per nm², for the two new faces together.", "The slab's two sides differ, so its energy and stress are their means, and any pair of numbers is in the order of the terminations.", "The slab is bare and stoichiometric. A learned potential (PET-OMat) chose its cut and starting positions, from which r²SCAN relaxed it, with its middle held. A reconstruction may have been missed, and no other thickness was tried.", "The values leave out spin–orbit coupling.", "The remaining notes are on the crystal's structure and ground state.", "r²SCAN puts grey tin, the reference for Sn, about 0.1 eV per atom too far below white tin, the metal (against the real difference in Mehl et al., arXiv:2010.07168). So a metal's formation energy can be about 0.1 eV too high for each Sn atom, as our fit to measured intermetallics also finds, with a wide scatter. That changes its energy above the hull only where elemental Sn is a competing phase."], "values": {"mean_surface_energy_J_per_m2": 1.02, "work_function_eV": [4.47, 4.5], "mean_tensile_surface_stress_averaged_over_directions_N_per_m": 1.7, "outer_atoms_move_out_from_slab_middle_A": [{"Sn": 0.02}, {"Cu": -0.33}]}, "structure": {"cell": {"a": 5.465, "b": 38.391, "c": 4.28}, "sites": [["Cu", "4c", 0, 0.0376, 0.25], ["Cu", "4c", 0, 0.1617, 0.25], ["Cu", "4c", 0, 0.2872, 0.25], ["Cu", "4c", 0, 0.4131, 0.25], ["Cu", "8g", 0.2373, 0.9805, 0.25], ["Cu", "8g", 0.2441, 0.6055, 0.25], ["Cu", "8g", 0.2463, 0.7307, 0.25], ["Cu", "8g", 0.2484, 0.8557, 0.25], ["Sn", "4c", 0, 0.5426, 0.25], ["Sn", "4c", 0, 0.6681, 0.25], ["Sn", "4c", 0, 0.793, 0.25], ["Sn", "4c", 0, 0.9171, 0.25]], "relaxed_in": "r²SCAN", "starting_structure": "a measured one from the Crystallography Open Database", "slab": {"atoms": 96, "thickness_A": 15.1, "surface_cell": {"a": 4.28, "b": 20.87, "gamma": 90.0}}}, "ground_state": {"method": "r²SCAN", "program": "dft", "energy_above_hull_meV_per_atom": 30, "magnetic_order": "none"}, "notes_on_the_results": {"notes": ["Another cut of this face gives 1.02 J/m², as the mean of its two sides.", "Another cut of this face gives 1.09 J/m²."]}, "run_times": {"this_property": ["The learned potential PET-OMat, first guess at the structure, which DFT may not use (32 atoms): 18 s on 4 vCPUs (AMD EPYC).", "The learned potential PET-OMat, screening and relaxations of candidate slabs, 3 runs (at most 112 atoms): from 93 s (1 face) to 4.1 min (9 faces) on 16 vCPUs, summing to 7.4 min.", "r²SCAN relaxation in a fixed cell, 7 runs (cell with vacuum): from 41 s (32 atoms, 63 k-points, 4 steps) to 5.7 min (96 atoms, 18 k-points, 4 steps) on 16 vCPUs (AMD EPYC), summing to 21 min.", "r²SCAN single point, 9 runs: from 60 s (32 atoms, 130 k-points, cell with vacuum) to 5.5 min (96 atoms, 39 k-points, cell with vacuum) on 16 vCPUs (AMD EPYC), summing to 24 min.", "r²SCAN single point (32 atoms, 520 k-points): 5 s on one H100 GPU.", "Together these used 14 vCPU-hours and 5 s of an H100.", "These runs were for 7 cuts of its faces together."]}}